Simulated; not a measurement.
{"formula": "WMoRh4", "space_group": "C2/m", "property": "Bader charges", "method": {"name": "r²SCAN, with Bader's analysis of the density", "program": "our DFT code", "known_error": "In our tests on over 100 crystals, our DFT code's and VASP's mean charges of an element differed by 0.01 e in the median, and by about 0.3 e at most, in perchlorates, where our DFT code's match a calculation with all the electrons."}, "notes": ["A Bader charge is not an oxidation state: in a salt it's usually smaller, and in an alloy it also counts how the atoms share the space.", "Our own script averages the atoms' charges, and gives any maximum of the density on a bond between two like atoms of a non-metal or metalloid to those atoms.", "Electrons between the atoms, as in an electride, count as an atom's unless the density has a maximum there.", "The values leave out spin–orbit coupling."], "structure": {"cell": {"a": 8.699, "b": 3.812, "c": 5.446, "beta": 108.24}, "sites": [["W", "2a", 0, 0, 0], ["Mo", "2c", 0, 0, 0.5], ["Rh", "4i", 0.3344, 0, 0.167], ["Rh", "4i", 0.3352, 0, 0.6678]], "relaxed_in": "r²SCAN", "starting_structure": "a calculated one from the Alexandria database"}, "values": {"mean_charges_e": {"W": 0.92, "Mo": 0.85, "Rh": -0.44}, "mean_basin_volumes_Å3": {"W": 13.6, "Mo": 12.9, "Rh": 14.8}}, "ground_state": {"method": "r²SCAN", "program": "our DFT code", "energy_above_hull_meV_per_atom": 81, "magnetic_order": "none"}, "run_times": {"this_property": ["Our DFT code, r²SCAN single point with Bader charges (6 atoms, 972 k-points): 40 s on 4 vCPUs (Intel Xeon)."]}}